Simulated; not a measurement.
{"reaction": "[CdCl(H₂O)₅]⁺ + Cl⁻ ⇌ [CdCl₂(H₂O)₄] + H₂O", "what": "Binding of Cl⁻, to give Cd(II) with 2 × chloride, at a net charge of 0", "ligand": {"name": "chloride", "as_a_neutral_molecule": "HCl", "SMILES_without_its_movable_protons,_and_with_its_donors_numbered": "[Cl-:1]"}, "about": "An equilibrium in water at 25 °C and infinite dilution, of the sort that decides what wet etches, cleans and polishes dissolve and keep in solution. A complex here has one central atom, and is given in its lowest form found, with whatever number of bound waters that has. Ions and ligands are crossed to fill series, so many of these species would really precipitate, polymerise or react further, or form too slowly to be seen, and none of that is considered.", "series": ["Binding of Cl⁻, to give M(II) with 2 × chloride, at a net charge of 0", "Binding of L, with a charge of −1, to give Cd(II) with 2 × L, at a net charge of 0", "Binding of Cl⁻, to give Cd(II) with n × chloride, at a net charge of +2 − n"], "method": {"solvent": "There are two models of the water, both inside a continuum. The fuller one gives each solute 12 explicit outer waters, beyond any that are bound to its centre. The other has no outer waters. The continuum has no hydrogen bonds, and hydrates small or highly charged ions too weakly, so without outer waters a reaction that neutralises charge is often too favourable by many powers of ten.", "structures": "The learned potential OrbMol-v2, with a cheap continuum and corrections from DFT, searched the number of bound waters, the donors, the protons' places, the shape and the conformation. The lowest forms were then relaxed in B3LYP-D4 by PySCF, in C-PCM water with SMD's radii, with def2-SVP on H to F, def2-TZVP on heavier atoms (less the main groups' f functions), and diffuse functions on N, chalcogens and halogens. They were ranked by their free energy in ωB97M-V, the main method, less 8 kJ/mol for each bound water, which is our estimate of its gain from outer waters. The lowest was given outer waters, as were any close second and any likely form with one or two more bound waters, which may last only among outer ones. The lowest of those was then taken, by that method and the potential's vibrations, or by DFT's own where those were in doubt. It's used in every method. The model with no outer waters uses the form from which that cluster was begun, which needn't be its own lowest. Except under its clusters, a species is described below as it is with no outer waters.", "outer_waters": "The learned potential searched about 250 arrangements of the outer waters on that form, and B3LYP-D4 relaxed the whole of the likeliest cluster in which the solute keeps its protons and ligands. Its vibrations are from one-sided differences of DFT's forces, less the potential's estimate of their anharmonic error. A solute X has the chemical potential of X(H₂O)₁₂, less that of (H₂O)₁₂ at a twelfth of the liquid's concentration. One minimum so stands for the liquid's many arrangements. Bound waters may come off as it relaxes, which leaves more than 12 outer ones, and those further ones are subtracted at water's own chemical potential. The solute's conformation isn't searched again among the waters, so it may keep an inner hydrogen bond that they would really open. A free ligand, or an ion with only water's ligands, usually has the mean of two or three independent searches. Any CCSD(T) value with outer waters is ωB97M-V's, plus what CCSD(T) changes in the reaction without them, in which each proton is for this counted as H₃O⁺ less H₂O. There is none if a species has another form among the waters.", "free_energies": "All methods share the terms for nuclear motion: a rigid rotor with B3LYP-D4's unscaled harmonic vibrations, from differences of its forces, with Grimme's free-rotor entropy for modes under about 100 cm⁻¹. Small imaginary wavenumbers, which waters' nearly free turns often give, count as real. The terms include the spin's multiplicity and the symmetry number, which for a complex and its clusters is that of its donors on the nearest ideal polyhedron, halved if it's chiral and its ligand isn't. A linear complex has the whole molecule's, if that is larger. Other forms, conformers and orbital degeneracy aren't counted. Solutes are at 1 mol/L, and water is the pure liquid.", "energies": "Final energies are single points by PySCF, in the def2-TZVPD basis with density fitting, in SMD's continuum of water at 25 °C, with SMD18's radii for Br and I and at least 2 Å for each metal. Elements past Kr have def2's scalar-relativistic core potentials, and there is no other relativity, no spin–orbit coupling and no counterpoise correction. The second continuum is C-PCM, with 1.2 times the van der Waals radii (1.32 Å for H, and at least 2.4 Å for metals) and no surface tensions. The values in a vacuum are on the same structures. There most ions with two or more negative charges don't bind their last electrons, which only the basis holds in. CCSD(T) is a composite estimate of its basis limit in a vacuum, with ωB97M-V's solvation energy added: Hartree–Fock in quadruple zeta, MP2's correlation extrapolated from triple and quadruple zeta (both by PySCF), and Psi4's DLPNO-CCSD(T) less its local MP2 in triple zeta, with its normal cut-offs, but for a tight one on pairs and looser ones on triples. The bases are jun-cc-pV(n+d)Z for H, B to F and Al to Cl, cc-pwCVnZ for the d block, and aug-cc-pwCVnZ less its highest diffuse shell for the heavier p block, with core potentials from Cu on. The d block's outer cores and the heavier p block's d shells are correlated, and other cores are frozen. On 14 small reactions of ours, the local approximation was 0.014 eV (0.6% of their mean size) from canonical CCSD(T) on average, and at most 0.04 eV (3%), and bound every complex a little too weakly.", "water": "With outer waters, a water molecule's chemical potential is the step from (H₂O)₁₂ to (H₂O)₁₃, by the means of about 16 searches of each. Without them, it's that of one molecule in the continuum, at 55.34 mol/L.", "properties": "Charges, spins and Wiberg's bond orders are of ωB97M-V's orbitals in SMD, in intrinsic atomic orbitals that are built on the free atoms' Hartree–Fock orbitals. The frontier levels are that calculation's too, where the lowest empty one is often a diffuse state, and the dipole is about the centre of mass.", "tests": "Of 464 species that were searched again with twice the starts, 13 came out over 14 kJ/mol lower with outer waters, which is 2.5 powers of ten in a constant, and 13 as much higher. The largest fall was 25 kJ/mol. Of 925 searches of outer waters on ions that had several, 1 ended over 25 kJ/mol above their middle one, or the lower of two. Such a stray is left out, but wouldn't be noticed in a complex with a ligand, which nearly always has only one. In 189 reactions with no outer waters, ωB97M-V/def2-QZVPPD was 2.9 kJ/mol from the main method on average (4.2% of their free energies' mean size). In 189 reactions with no outer waters, ωB97M-V by Psi4 was 0.9 kJ/mol from the main method on average (1.3% of their free energies' mean size).", "runs": "The runs below include those on rival forms, whose warnings needn't apply to the forms that are used."}, "results": [{"model": "with 12 outer waters", "equation": "[CdCl(H₂O)₅]⁺ + Cl⁻ ⇌ [CdCl₂(H₂O)₄] + H₂O", "known_error": "Against 553 binding constants that were measured, or follow from measured constants, ωB97M-V's values with 12 outer waters were 2.5 powers of ten off on average (50% of their mean size), with a mean error of +1.8. The other methods' average misses were: PBE0-D3(BJ) 3.3, r²SCAN-D4 2.9, CCSD(T) 2.5 (on 131). Between like-charged cases that differ only in the ion or the ligand, the 2741 changes were off by 67% of their measured mean size, and 92% of the 1754 of a power of ten or more had the right sign. Within one oxidation state, the 2708 changes were off by 67% of their measured mean size, and 92% of the 1736 of a power of ten or more had the right sign. The check of ωB97M-V, whose marks were 2 powers of ten, 50% and 85%, was missed. For the 270 with a ligand that we class, like this one, as binding by one donor, the mean error was +0.3, with a standard deviation of 1.9. For the 47 with this case's charges, the mean error was +0.0, with a standard deviation of 2.1. For the 25 with this ion, the mean error was +1.1, with a standard deviation of 2.6. For the 39 with this ligand, the mean error was −1.0, with a standard deviation of 2.0.", "scatter": "Independent searches of one solute's outer waters scatter by about 6 kJ/mol, which here is a standard deviation of about 1.5 in the value.", "log₁₀ K of binding": {"ωB97M-V": -2.3, "PBE0-D3(BJ)": -2.1, "r²SCAN-D4": -2.6, "CCSD(T)": -1.4}, "agreement": "The 4 methods agree in sign, and span 1.2, or 52% of ωB97M-V's value. They share the structures and the model of the water, whose errors aren't in that spread."}, {"model": "with no outer waters", "equation": "[CdCl(H₂O)₅]⁺ + Cl⁻ ⇌ [CdCl₂(H₂O)₄] + H₂O", "known_error": "Against 553 binding constants that were measured, or follow from measured constants, ωB97M-V's values with no outer waters were 9.3 powers of ten off on average (185% of their mean size), with a mean error of +9.3. The other methods' average misses were: PBE0-D3(BJ) 10.0, r²SCAN-D4 10.1, LC-ωPBE-D3(BJ) 10.4, CCSD(T) 9.1 (on 188). Between like-charged cases that differ only in the ion or the ligand, the 2741 changes were off by 121% of their measured mean size, and 93% of the 1754 of a power of ten or more had the right sign. Within one oxidation state, the 2708 changes were off by 120% of their measured mean size, and 93% of the 1736 of a power of ten or more had the right sign. The check of ωB97M-V, whose marks were 2 powers of ten, 50% and 85%, was missed. For the 270 with a ligand that we class, like this one, as binding by one donor, the mean error was +6.9, with a standard deviation of 5.1. For the 47 with this case's charges, the mean error was +7.4, with a standard deviation of 4.2. For the 25 with this ion, the mean error was +6.9, with a standard deviation of 4.5. For the 39 with this ligand, the mean error was +8.3, with a standard deviation of 4.2.", "log₁₀ K of binding": {"ωB97M-V": 8.1, "PBE0-D3(BJ)": 8.6, "r²SCAN-D4": 8.6, "LC-ωPBE-D3(BJ)": 8.4, "CCSD(T)": 9.0}, "agreement": "The 5 methods agree in sign, and span 0.9, or 11% of ωB97M-V's value. They share the structures and the model of the water, whose errors aren't in that spread.", "in_another_continuum": {"ωB97M-V in C-PCM": 7.5}}], "free_energy's_parts_kJ_per_mol": {"ωB97M-V energy in a vacuum": -529.2, "ωB97M-V SMD solvation": 488.2, "B3LYP-D4 nuclear motion, with spin and symmetry": -5.0, "total with no outer waters": -46.1, "ωB97M-V change to the model with outer waters": 59.1, "total with 12 outer waters": 13.0}, "species": [{"species": "[CdCl(H₂O)₅]⁺", "spin": "singlet", "coordination_number": 6, "shape": "octahedral", "opposite_each_other": ["Cl and H₂O", "H₂O and H₂O", "H₂O and H₂O"], "bonds_to_the_centre": [{"donor": "Cl", "B3LYP-D4_lengths_Å": [2.485], "ωB97M-V_bond_orders": [0.27]}, {"donor": "H₂O", "B3LYP-D4_lengths_Å": [2.375, 2.38, 2.381, 2.39, 2.391], "ωB97M-V_bond_orders": [0.09, 0.09, 0.09, 0.09, 0.09]}], "ωB97M-V_charges_e": {"Cd": 1.54, "Cl": -0.82, "H₂O, on average": 0.05}, "most_positive_proton": {"on": "O", "ωB97M-V_charge_e": 0.429, "B3LYP-D4_bond_length_Å": 0.971}, "ωB97M-V_levels_eV": {"highest filled": -10.147, "lowest empty": 0.309}, "ωB97M-V_dipole_D": 13.63, "ωB97M-V_SMD_solvation_energy_kJ_per_mol": -382.6, "CCSD_T1_diagnostic": 0.0102, "B3LYP-D4_zero_point_energy_kJ_per_mol": 315.6, "symmetry_number": 4, "searched": {"relaxations by the learned potential": 264, "constitutions ranked by DFT": 8, "forms that DFT began to relax": 9}, "other_forms": [{"form": "[CdCl(H₂O)₆]⁺", "spin": "singlet", "shape": "pentagonal bipyramidal", "donors": {"Cl": 1, "H₂O": 6}, "free_energy_above_it_with_no_outer_waters_kJ_per_mol": {"ωB97M-V": 15.5, "PBE0-D3(BJ)": 18.5, "r²SCAN-D4": 13.3, "LC-ωPBE-D3(BJ)": 21.2}}, {"form": "[CdCl(H₂O)₄]⁺", "spin": "singlet", "shape": "trigonal bipyramidal", "donors": {"Cl": 1, "H₂O": 4}, "free_energy_above_it_with_no_outer_waters_kJ_per_mol": {"ωB97M-V": 2.0, "PBE0-D3(BJ)": -1.3, "r²SCAN-D4": 5.5, "LC-ωPBE-D3(BJ)": -2.1}}], "its_clusters_with_outer_waters": [{"hydrogen_bonds_given_to_the_outer_waters": 10, "hydrogen_bonds_taken_from_them": 5, "ωB97M-V_charge_on_them_e": 0.39, "B3LYP-D4_bonds_to_the_centre_Å": {"Cl": [2.595], "H₂O": [2.331, 2.341, 2.38, 2.393, 2.417]}, "ωB97M-V_chemical_potential_less_that_with_no_outer_waters_kJ_per_mol": -19.8}]}, {"species": "Cl⁻", "spin": "singlet", "ωB97M-V_most_negative_donor's_charge_e": -1.0, "ωB97M-V_levels_eV": {"highest filled": -8.9, "lowest empty": 2.17}, "ωB97M-V_dipole_D": 0.0, "ωB97M-V_SMD_solvation_energy_kJ_per_mol": -269.7, "CCSD_T1_diagnostic": 0.0066, "B3LYP-D4_zero_point_energy_kJ_per_mol": 0.0, "symmetry_number": 1, "its_clusters_with_outer_waters": [{"hydrogen_bonds_given_to_the_outer_waters": 0, "hydrogen_bonds_taken_from_them": 4, "ωB97M-V_charge_on_them_e": -0.25, "ωB97M-V_chemical_potential_less_that_with_no_outer_waters_kJ_per_mol": -32.2}, {"hydrogen_bonds_given_to_the_outer_waters": 0, "hydrogen_bonds_taken_from_them": 4, "ωB97M-V_charge_on_them_e": -0.27, "ωB97M-V_chemical_potential_less_that_with_no_outer_waters_kJ_per_mol": -30.5}, {"hydrogen_bonds_given_to_the_outer_waters": 0, "hydrogen_bonds_taken_from_them": 4, "ωB97M-V_charge_on_them_e": -0.26, "ωB97M-V_chemical_potential_less_that_with_no_outer_waters_kJ_per_mol": -31.9}]}, {"species": "[CdCl₂(H₂O)₄]", "spin": "singlet", "coordination_number": 6, "shape": "octahedral", "opposite_each_other": ["Cl and Cl", "H₂O and H₂O", "H₂O and H₂O"], "bonds_to_the_centre": [{"donor": "Cl", "B3LYP-D4_lengths_Å": [2.508, 2.51], "ωB97M-V_bond_orders": [0.24, 0.23]}, {"donor": "H₂O", "B3LYP-D4_lengths_Å": [2.442, 2.443, 2.453, 2.455], "ωB97M-V_bond_orders": [0.07, 0.07, 0.07, 0.07]}], "ωB97M-V_charges_e": {"Cd": 1.49, "Cl, on average": -0.83, "H₂O, on average": 0.04}, "most_positive_proton": {"on": "O", "ωB97M-V_charge_e": 0.424, "B3LYP-D4_bond_length_Å": 0.971}, "ωB97M-V_levels_eV": {"highest filled": -9.967, "lowest empty": 0.444}, "ωB97M-V_dipole_D": 5.35, "ωB97M-V_SMD_solvation_energy_kJ_per_mol": -133.3, "CCSD_T1_diagnostic": 0.0101, "B3LYP-D4_zero_point_energy_kJ_per_mol": 251.7, "symmetry_number": 8, "searched": {"relaxations by the learned potential": 264, "constitutions ranked by DFT": 13, "forms that DFT began to relax": 9}, "other_forms": [{"form": "[CdCl₂(H₂O)₃]", "spin": "singlet", "shape": "trigonal bipyramidal", "donors": {"Cl": 2, "H₂O": 3}, "free_energy_above_it_with_no_outer_waters_kJ_per_mol": {"ωB97M-V": -6.6, "PBE0-D3(BJ)": -10.2, "r²SCAN-D4": -4.1, "LC-ωPBE-D3(BJ)": -11.1}}, {"form": "[CdCl₂(H₂O)₂]", "spin": "singlet", "shape": "tetrahedral", "donors": {"Cl": 2, "H₂O": 2}, "free_energy_above_it_with_no_outer_waters_kJ_per_mol": {"ωB97M-V": -8.0, "PBE0-D3(BJ)": -15.4, "r²SCAN-D4": -2.9, "LC-ωPBE-D3(BJ)": -16.7}}], "B3LYP-D4_harmonic_wavenumbers_cm⁻¹": "30i 33 39 48 53 65 71 76 78 88 91 96 148 158 180 211 212 252 260 348 357 361 365 444 455 466 479 1569 1573 1575 1576 3751 3751 3752 3753 3830 3830 3831 3831", "B3LYP-D4_atoms_Å": "Cd 0.000 0.000 0.000; Cl -1.388 -0.953 1.861; Cl 1.387 0.987 -1.842; O -1.040 2.189 0.391; O -1.759 -0.555 -1.601; O 0.983 -2.194 -0.433; O 1.779 0.477 1.620; H 1.403 0.608 2.506; H -1.797 0.095 -2.321; H -1.281 2.289 1.327; H 1.891 -2.102 -0.765; H -2.633 -0.514 -1.181; H 1.068 -2.715 0.382; H -0.414 2.912 0.217; H 2.235 1.310 1.418", "forms_compared_with_outer_waters": {"about": "Each is from its own search, and as DFT left it. Their free energies are by ωB97M-V and the learned potential's vibrations, and are unsure by about 10 kJ/mol. ", "forms": [{"form": "[CdCl₂(H₂O)₄]", "spin": "singlet", "shape": "octahedral", "donors": {"Cl": 2, "H₂O": 4}, "free_energy_kJ_per_mol": 0}, {"form": "[CdCl₂(H₂O)₃]", "spin": "singlet", "shape": "trigonal bipyramidal", "donors": {"Cl": 2, "H₂O": 3}, "free_energy_kJ_per_mol": 8}]}, "its_clusters_with_outer_waters": [{"hydrogen_bonds_given_to_the_outer_waters": 8, "hydrogen_bonds_taken_from_them": 8, "ωB97M-V_charge_on_them_e": 0.1, "B3LYP-D4_bonds_to_the_centre_Å": {"Cl": [2.627, 2.67], "H₂O": [2.339, 2.354, 2.421, 2.437]}, "ωB97M-V_chemical_potential_less_that_with_no_outer_waters_kJ_per_mol": -1.2}], "the_first_cluster's_B3LYP-D4_atoms_Å": "Cd 0.000 0.000 0.000; Cl -1.789 -1.444 1.271; Cl 1.823 1.367 -1.391; O -1.076 2.154 0.378; O -1.286 -0.367 -1.938; O 1.290 -1.928 -0.303; O 1.109 0.714 2.031; H 0.401 0.696 2.725; H -0.741 -0.228 -2.749; H -1.649 2.211 1.184; H 2.219 -1.648 -0.481; H -1.974 0.338 -1.943; H 1.376 -2.447 0.541; H -0.333 2.768 0.557; H 1.295 1.666 1.874; O 3.883 -0.885 -0.396; H 3.840 -0.815 0.585; H 3.501 -0.044 -0.715; O 1.379 3.307 1.051; H 1.846 3.069 0.227; H 1.751 4.154 1.342; O 0.111 -1.185 5.566; H -0.339 -0.476 5.060; H -0.453 -1.346 6.355; O 3.339 -0.823 2.342; H 2.562 -0.210 2.334; H 3.903 -0.534 3.075; O -1.413 -1.758 7.836; H -1.613 -0.974 8.372; H -2.283 -2.121 7.606; O -0.321 -3.142 3.665; H -0.881 -2.681 3.012; H -0.167 -2.471 4.377; O 1.893 -3.195 2.026; H 1.139 -3.193 2.665; H 2.459 -2.439 2.293; O -1.060 0.488 3.673; H -1.399 -0.214 3.078; H -1.656 1.244 3.475; O -4.258 0.612 0.859; H -3.628 -0.127 0.985; H -3.985 1.001 -0.001; O -2.824 2.260 2.496; H -3.486 1.722 1.989; H -3.249 3.110 2.686; O 0.534 0.006 -3.967; H 0.293 0.641 -4.659; H 1.100 0.513 -3.349; O -3.043 1.696 -1.443; H -3.359 2.376 -2.057; H -2.328 2.113 -0.907"}], "run_times": ["a search by a learned potential (OrbMol-v2, with a cheap continuum), with single points by B3LYP-D4 in C-PCM water in PySCF, 3 runs (3 to 15 atoms): 18 to 82 s each on 8 vCPUs (AMD EPYC, Intel Xeon).", "relaxation of the likeliest forms by B3LYP-D4 in C-PCM water, in PySCF, 4 runs (14 to 20 atoms): 195 to 474 s each on 8 vCPUs (AMD EPYC, Intel Xeon).", "a search by a learned potential (OrbMol-v2, with a cheap continuum), with single points and forces by B3LYP-D4 in C-PCM water in PySCF, 2 runs (18 to 20 atoms): 209 to 235 s each on 8 vCPUs (AMD EPYC).", "relaxation of the likeliest forms by B3LYP-D4 in C-PCM water, in PySCF (3 atoms): 17 s on 4 vCPUs (AMD EPYC).", "vibrations by B3LYP-D4 in C-PCM water, in PySCF, 2 runs (3 to 9 atoms): 5 to 179 s each on 4 vCPUs (AMD EPYC, Intel Xeon).", "def2-TZVPD single points in PySCF, in four functionals in SMD water, and in ωB97M-V also in C-PCM and a vacuum, 14 runs (1 to 20 atoms): 9 to 430 s each on 4 vCPUs (AMD EPYC, Intel Xeon).", "vibrations by B3LYP-D4 in C-PCM water, in PySCF, 5 runs (12 to 20 atoms): 120 to 335 s each on 16 vCPUs (AMD EPYC, Intel Xeon).", "a search of outer waters by a learned potential (OrbMol-v2, with a cheap continuum), 7 runs (37 to 56 atoms): 419 to 1,625 s each on 32 vCPUs (AMD EPYC, Intel Xeon).", "relaxation with outer waters by B3LYP-D4 in C-PCM water, in PySCF, 7 runs (37 to 56 atoms): 310 to 766 s each on 16 vCPUs (AMD EPYC, Intel Xeon).", "def2-TZVPD single points in PySCF, in three functionals in SMD water, 3 runs (48 to 53 atoms): 974 to 1,076 s each on 16 vCPUs (AMD EPYC, Intel Xeon).", "def2-TZVPD single points in PySCF, in three functionals in SMD water (56 atoms): 672 s on 32 vCPUs (Intel Xeon).", "vibrations with outer waters by B3LYP-D4 in C-PCM water, in PySCF, 7 runs (37 to 53 atoms): 642 to 2,522 s each on 32 vCPUs (AMD EPYC).", "single point by B3LYP-D4 in C-PCM water, in PySCF (1 atoms): 11 s on 4 vCPUs (AMD EPYC).", "def2-TZVPD single points in PySCF, in three functionals in SMD water, 3 runs (37 atoms): 535 to 639 s each on 8 vCPUs (AMD EPYC, Intel Xeon).", "a search for forms with more bound waters by a learned potential (OrbMol-v2, with a cheap continuum), with single points by B3LYP-D4 in C-PCM water in PySCF (18 atoms): 50 s on 8 vCPUs (AMD EPYC)."]}